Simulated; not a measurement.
{"formula": "RuV5Te12", "space_group": "C2/m", "property": "magnetic ground state among collinear orders", "method": {"name": "r²SCAN+rVV10", "program": "dft", "known_error": "On metals of V to Ni other than oxides and halides in our tests, it told rightly whether a magnet has a net moment or is an antiferromagnet in 82 of 96, made strong magnets' net moments 14% too large on average, and gave moments to 13 of 22 that have no magnetic order. Its competing phases and elements may have used any of our builds. Put on one zero, their energies agreed within 0.13 meV per atom in nine of ten, but about one magnetic run in fifty ended in another state."}, "notes": ["The moments are spins alone, and a site's is that within a sphere whose radius is about 0.4 of its atom's shortest bond.", "A label such as V1 counts that element's sites, in the structure's order.", "The values with spin–orbit coupling rest on a further run, with no atom moved and the spins started along c. All the others leave it out.", "The polarisation is averaged over about 0.1 eV.", "Moments that are too large can reverse the polarisation's sign, as they do in iron.", "In our tests, without rVV10, r²SCAN made most magnetic metals' net moments too large, a few by over half. A weak moment can be several times too large, and even a large one may not be real."], "caution": "Some of these results are doubtful; see the notes after them.", "structure": {"cell": {"a": 6.434, "b": 11.018, "c": 13.298, "beta": 98.7}, "sites": [["Ru", "2a", 0, 0, 0], ["V", "2d", 0, 0.5, 0.5], ["V", "4g", 0, 0.2986, 0], ["V", "4h", 0, 0.1856, 0.5], ["Te", "4i", 0.1173, 0, 0.3817], ["Te", "4i", 0.3144, 0, 0.8948], ["Te", "8j", 0.1312, 0.3374, 0.3689], ["Te", "8j", 0.2172, 0.1579, 0.1319]], "relaxed_in": "r²SCAN+rVV10", "starting_structure": "a calculated one from the Alexandria database"}, "values": {"magnetic_order": "ferromagnetic", "kind_of_order_is_decided_in_this_method": false, "net_moment_μB_per_formula_unit": 7.28, "magnetisation_T": 0.18, "site_moments_μB": {"Ru": 0.07, "V1": 1.62, "V2": 1.56, "V3": 1.57, "Te1": -0.1, "Te3": -0.13, "Te4": -0.09}, "spin_polarisation_at_fermi_level_percent": 33, "with_spin_orbit": {"sizes_of_spin_moments_μB": {"V": {"from": 1.56, "to": 1.67}}, "net_spin_moment_μB_per_formula_unit": 7.39}, "without_it_on_the_same_k_points": {"sizes_of_spin_moments_μB": {"V": 1.58}, "net_spin_moment_μB_per_formula_unit": 7.31}, "list_of_orders": [{"order": "parallel spins", "energy_meV_per_magnetic_atom": 0}, {"order": "spins opposed in none of the V1–V3 pairs at 3.48 Å, none of the V3–V3 pairs at 3.53 Å and half of the V2–V3 pairs at 6.76 Å", "energy_meV_per_magnetic_atom": 0.6}, {"order": "spins opposed in none of the Ru–V2 pairs at 3.29 Å, none of the V1–V3 pairs at 3.48 Å, none of the V3–V3 pairs at 3.53 Å and all of the V2–V3 pairs at 6.76 Å", "energy_meV_per_magnetic_atom": 1.4}, {"order": "spins opposed in all of the Ru–V2 pairs at 3.29 Å, none of the V1–V3 pairs at 3.48 Å, all of the V3–V3 pairs at 3.53 Å and none of the V2–V3 pairs at 6.76 Å (0.5 μB on Ru)", "energy_meV_per_magnetic_atom": 74}]}, "ground_state": {"method": "r²SCAN+rVV10", "program": "dft", "energy_above_hull_meV_per_atom": 129}, "notes_on_the_results": {"notes": ["By their coarse meshes of k-points, the list's energies can be several meV off.", "The magnetic order is undecided, since the lowest states are too close to rank with confidence. One of them has opposed spins and no net moment, and the values are for another.", "No state is clearly lower than this one, of those found from 47 collinear starts. The list's distances and energies, per V, are from rougher runs with fewer k-points, on one structure close to the final one. With the two compared states relaxed and with the full k-points, the best other state lies 0.1 meV per V lower. That is so slight that parallel spins are shown by convention. The list leaves out further states, from +7.3 up."]}}